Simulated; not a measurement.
{"material": "Lu₅Si₃ on GaN(0001)", "family": "contacts to nitride semiconductors", "design": {"semiconductor": "GaN", "face": "(0001)", "contact": "Lu5Si3"}, "name": "Lu₅Si₃ on GaN(0001)", "semiconductor": "GaN", "semiconductor_face": "(0001)", "contact": "Lu5Si3", "contact_structure": "relaxed from COD 7222809", "contact_space_group": "P6_3/mcm", "spin": "none, so any magnetic order is left out", "terminating_element": null, "segregated_element": null, "method": "Periodic cells of alternating semiconductor and contact, each with two interfaces and its own orientation of the contact, which takes the strain. The learned potential PET-MAD chose each cell's endings and arrangement. Our DFT code then relaxed all but the semiconductor's middle in r²SCAN (PAW, 480 eV). That build's own runs of the bulk crystals set its energies and levels against tables of the crystals' lattices, energies of formation and HSE06 band edges. A barrier joins r²SCAN's Fermi level to the bulk's HSE06 band edges through the electrostatic potential in that middle, with spin–orbit coupling in the valence edge. It is the named face's, and the interface energy is the mean of that face's and the opposite one's. The interface energy is against the bulk semiconductor and the strained contact, whose strain energy is the learned potential's, at the chemical potentials given, which are in the middle of any range that is left free, and against the pure element for any added atoms. That with no reservoir has each cell at the potentials that favour it least, of those that the two crystals allow. A relaxation has settled once its forces are under 0.12 eV/Å and the next step promises under 0.03 eV, or once they are under 0.35 eV/Å and two steps have gained under 0.03 eV.", "check_against_measurements": {"summary": "This method failed its comparison with measurements on such contacts. Against published electron barriers of 13 contacts on GaN and AlN, it was 1.16 eV off (root mean square), though studies of n-type and p-type layers differ by more than that among themselves. Within one study, the difference between two contacts was 1.00 eV off, which is worse than the 0.42 eV of predicting none. AlGaN₂, BN, most compounds and interface energies are unchecked. That comparison came before the search was made to favour stoichiometric faces, and a rerun of most of its cases was still worse than predicting none. The calculated gaps of GaN and AlN are 3.15 and 5.61 eV, against a measured 3.43 (Liu et al., MRS Proceedings) and 6.02 (Physical Review B 82, 075208, 2010). So these values are this method's, and aren't known to be a real contact's.", "properties": {}}, "notes": ["on this polar face the barrier is rough, as the potential's slope in the semiconductor's middle is followed in a straight line to the face", "the 4f electrons of Lu are held in the core, as for a trivalent atom", "every interface is clean and at 0 K; the search lets the outer 3 to 4 Å of each crystal mix, which for a reactive metal can take up most or all of the contact, as that may be only 11 Å thick", "the search is short and can miss the lowest arrangement, and the barriers have no image lowering or band bending", "the k-mesh is shifted to leave out the zone's centre, so states at a band's very edge aren't sampled; a negative barrier means that the Fermi level lies in the band, and its size is rough", "VASP supplied the band edges' small steps from the k-mesh to the true extrema, and the spin–orbit shift", "in choosing the cells, any more or less N than a stoichiometric face has was priced at whichever end of the semiconductor's range of chemical potentials favours it least", "the search could add or remove outer atoms, so the element that meets the contact needn't be the one that usually ends this face"], "caution": "Some of these results are doubtful; see the notes after them.", "electron_barrier_eV": 0.43, "hole_barrier_eV": 2.73, "hse06_band_gap_eV": 3.15, "interface_energy_J_per_m2": -0.6, "interface_energy_with_no_reservoir_J_per_m2": 0.3, "values_are": "means over the cells", "cells_without_a_result": 0, "barrier_standard_error_eV": 0.27, "barrier_standard_error_is": "from the 0.27 eV by which such a contact's cells usually scatter", "chemical_potentials_against_the_elements_eV": {"Ga": -0.65, "N": -0.65, "Lu": -0.62, "Si": -1.04}, "cells": [{"contact_face": "(0001)", "contact_strains_percent": [2.9, 2.9], "area_angstrom2": 61.6, "formula": "Ga56Lu25N65Si14", "electron_barrier_eV": 0.43, "hole_barrier_eV": 2.73, "interface_energy_J_per_m2": -0.6, "rough_electron_barrier_at_the_opposite_face_eV": 1.51, "depth_of_the_deepest_atom_whose_bonding_differs_from_the_bulks_angstrom": 5.2, "k_mesh": [4, 4, 1], "largest_force_eV_per_angstrom": 0.286, "relaxation_settled": true, "thickest_mixed_layer_angstrom": 3.7, "contact_atoms": 39, "contact_atoms_over_3.6_angstrom_from_the_semiconductors": 15, "structure_from_the_learned_potential": {"lattice_angstrom": [[-1.594, 8.284, 0.0], [-6.377, -5.523, 0.0], [3.834, -0.481, 36.178]], "species": ["N", "Lu", "Lu", "Lu", "Si", "Lu", "Si", "Si", "N", "Lu", "Lu", "Lu", "N", "N", "N", "N", "N", "N", "N", "Ga", "Ga", "Ga", "Ga", "Ga", "Ga", "Ga", "N", "N", "N", "N", "N", "N", "N", "Ga", "Ga", "Ga", "Ga", "Ga", "Ga", "Ga", "N", "N", "N", "N", "N", "N", "N", "Ga", "Ga", "Ga", "Ga", "Ga", "Ga", "Ga", "N", "N", "N", "N", "N", "N", "N", "Ga", "Ga", "Ga", "Ga", "Ga", "Ga", "Ga", "N", "N", "N", "N", "N", "N", "N", "Ga", "Ga", "Ga", "Ga", "Ga", "Ga", "Ga", "N", "N", "N", "N", "N", "N", "N", "Ga", "Ga", "Ga", "Ga", "Ga", "Ga", "Ga", "N", "N", "N", "N", "N", "N", "N", "Ga", "Ga", "Ga", "Ga", "Ga", "Ga", "Ga", "Ga", "N", "N", "N", "Ga", "N", "N", "Ga", "Ga", "Ga", "Ga", "N", "N", "Ga", "N", "N", "N", "Lu", "N", "N", "Lu", "Lu", "Si", "Si", "N", "Lu", "N", "Lu", "Si", "Lu", "Lu", "Lu", "Si", "Si", "Lu", "Lu", "Si", "Si", "Lu", "Lu", "Lu", "Si", "Lu", "Lu", "Lu", "Si", "Lu", "Lu", "Si", "Si"], "cartesian_positions_angstrom": [[-2.437, 2.094, -15.113], [-7.129, 1.178, -15.163], [-4.227, -2.648, -15.098], [-2.243, 0.273, -13.925], [-3.11, 5.612, -14.184], [-1.075, 3.282, -13.44], [-5.095, -0.149, -13.869], [-5.888, -4.669, -13.739], [-4.469, -3.746, -13.255], [-4.708, 2.875, -13.131], [-3.484, -2.034, -12.086], [-1.447, 6.553, -12.034], [-4.754, 2.764, -10.837], [-1.556, 2.784, -11.025], [-3.206, 5.585, -10.757], [-3.191, -0.088, -10.801], [-7.949, 2.702, -10.644], [-6.464, 0.057, -10.63], [-4.738, -2.709, -10.515], [-6.364, -3.685, -10.206], [-3.134, 1.8, -10.261], [-1.633, 4.507, -10.051], [-4.746, 4.517, -9.959], [-4.875, -0.829, -9.968], [-6.278, 1.906, -9.936], [-1.625, -0.861, -9.93], [-3.169, 1.834, -8.22], [-6.393, -3.677, -8.177], [-1.613, 4.578, -8.115], [-4.763, 4.579, -8.056], [-4.795, -0.886, -8.05], [-6.347, 1.861, -8.035], [-1.598, -0.919, -8.033], [-1.594, 2.733, -7.489], [-4.803, -2.763, -7.498], [-6.368, -5.485, -7.457], [-3.195, 0.03, -7.45], [-6.404, 0.002, -7.439], [-3.182, 5.517, -7.43], [-4.725, 2.74, -7.435], [-4.784, -2.764, -5.531], [-6.389, -0.002, -5.5], [-3.189, 0.011, -5.507], [-4.765, 2.754, -5.5], [0.005, 0.01, -5.509], [-1.595, 2.755, -5.532], [-3.186, 5.522, -5.495], [-6.373, -3.675, -4.87], [-1.597, 4.593, -4.864], [-4.783, -0.923, -4.875], [-6.375, 1.843, -4.868], [-1.59, -0.914, -4.87], [-3.178, 1.841, -4.855], [-4.787, 4.604, -4.87], [-6.377, -3.682, -2.917], [-1.594, 4.602, -2.917], [-4.783, -0.92, -2.917], [-6.377, 1.841, -2.917], [-1.594, -0.92, -2.917], [-3.188, 1.841, -2.917], [-4.783, 4.602, -2.917], [-4.783, -2.761, -2.277], [-6.377, 0.0, -2.277], [-3.188, 0.0, -2.277], [-4.783, 2.761, -2.277], [0.0, 0.0, -2.277], [-1.594, 2.761, -2.277], [-3.188, 5.522, -2.277], [-4.783, -2.761, -0.32], [-6.377, 0.0, -0.32], [-3.188, 0.0, -0.32], [-4.783, 2.761, -0.32], [0.0, 0.0, -0.32], [-1.594, 2.761, -0.32], [-3.188, 5.522, -0.32], [-6.377, -3.682, 0.32], [-1.594, 4.602, 0.32], [-4.783, -0.92, 0.32], [-6.377, 1.841, 0.32], [-1.594, -0.92, 0.32], [-3.188, 1.841, 0.32], [-4.783, 4.602, 0.32], [-6.377, -3.682, 2.277], [-1.594, 4.602, 2.277], [-4.783, -0.92, 2.277], [-6.377, 1.841, 2.277], [-1.594, -0.92, 2.277], [-3.188, 1.841, 2.277], [-4.783, 4.602, 2.277], [-4.783, -2.761, 2.917], [-6.377, 0.0, 2.917], [-3.188, 0.0, 2.917], [-4.783, 2.761, 2.917], [0.0, 0.0, 2.917], [-1.594, 2.761, 2.917], [-3.188, 5.522, 2.917], [-4.782, -2.768, 4.92], [-6.374, 0.002, 4.881], [-3.184, -0.004, 4.875], [-4.779, 2.767, 4.896], [-0.009, 0.01, 4.897], [-1.611, 2.759, 4.904], [-3.184, 5.529, 4.899], [-6.398, -3.663, 5.51], [-1.59, 4.603, 5.492], [-4.77, -0.909, 5.482], [-6.383, 1.833, 5.496], [-1.608, -0.914, 5.494], [-3.196, 1.816, 5.498], [-4.762, 4.612, 5.514], [-5.101, 2.562, 7.735], [-1.516, -0.874, 7.507], [-1.581, 4.58, 7.459], [-4.727, -0.914, 7.436], [0.291, -0.158, 7.725], [-3.326, 1.775, 7.503], [-4.732, 4.574, 7.559], [-3.074, 5.598, 8.114], [-4.785, -2.724, 8.01], [-3.159, -0.045, 8.225], [-6.345, -0.093, 8.111], [-6.4, 2.812, 9.271], [-6.444, -3.699, 7.556], [-1.789, 2.773, 8.113], [-3.031, 5.646, 10.096], [-6.202, -0.216, 10.027], [-4.777, -2.674, 10.006], [-4.746, 4.197, 10.058], [-1.887, 2.657, 10.051], [-3.24, -0.376, 10.224], [-6.424, -4.051, 10.047], [-6.401, 1.665, 11.14], [-4.855, -1.106, 10.731], [-1.884, -1.268, 11.039], [-0.584, -0.168, 11.399], [-2.975, 1.448, 11.533], [-4.62, 2.808, 11.652], [-1.551, 4.408, 11.212], [-2.523, -1.856, 13.371], [-0.337, 0.098, 13.609], [-4.669, 3.55, 13.656], [-5.367, -1.766, 13.588], [-1.623, 2.655, 13.707], [-6.06, 1.035, 13.998], [-3.352, 0.646, 14.967], [-1.948, 5.229, 14.909], [-5.664, -0.646, 16.394], [-3.539, 3.278, 16.574], [-6.255, 2.323, 16.581], [-3.477, -2.564, 16.568], [-0.631, 2.294, 16.559], [-1.158, -0.573, 16.57], [-3.524, 0.621, 18.024], [-1.78, 5.287, 18.038], [-4.723, 3.722, 19.583], [-1.818, 2.685, 19.425], [-0.196, 0.312, 19.624], [-5.399, -2.082, 19.758], [-2.492, -1.744, 19.509], [-5.975, 0.995, 19.747]]}, "structure_relaxed_in_r2scan": {"lattice_angstrom": [[-1.594, 8.284, 0.0], [-6.377, -5.523, 0.0], [3.437, -0.749, 36.683]], "species": ["N", "Lu", "Lu", "Lu", "Si", "Lu", "Si", "Si", "N", "Lu", "Lu", "Lu", "N", "N", "N", "N", "N", "N", "N", "Ga", "Ga", "Ga", "Ga", "Ga", "Ga", "Ga", "N", "N", "N", "N", "N", "N", "N", "Ga", "Ga", "Ga", "Ga", "Ga", "Ga", "Ga", "N", "N", "N", "N", "N", "N", "N", "Ga", "Ga", "Ga", "Ga", "Ga", "Ga", "Ga", "N", "N", "N", "N", "N", "N", "N", "Ga", "Ga", "Ga", "Ga", "Ga", "Ga", "Ga", "N", "N", "N", "N", "N", "N", "N", "Ga", "Ga", "Ga", "Ga", "Ga", "Ga", "Ga", "N", "N", "N", "N", "N", "N", "N", "Ga", "Ga", "Ga", "Ga", "Ga", "Ga", "Ga", "N", "N", "N", "N", "N", "N", "N", "Ga", "Ga", "Ga", "Ga", "Ga", "Ga", "Ga", "Ga", "N", "N", "N", "Ga", "N", "N", "Ga", "Ga", "Ga", "Ga", "N", "N", "Ga", "N", "N", "N", "Lu", "N", "N", "Lu", "Lu", "Si", "Si", "N", "Lu", "N", "Lu", "Si", "Lu", "Lu", "Lu", "Si", "Si", "Lu", "Lu", "Si", "Si", "Lu", "Lu", "Lu", "Si", "Lu", "Lu", "Lu", "Si", "Lu", "Lu", "Si", "Si"], "cartesian_positions_angstrom": [[-1.992, 2.111, -15.784], [-6.799, 1.255, -15.424], [-3.812, -2.652, -15.342], [-1.808, 0.294, -14.476], [-2.734, 5.411, -14.352], [-0.772, 3.393, -14.312], [-4.631, 0.024, -14.17], [-5.63, -4.538, -13.897], [-4.12, -3.705, -13.476], [-4.409, 2.964, -12.974], [-3.406, -1.908, -12.154], [-1.413, 6.494, -12.073], [-4.743, 2.773, -10.788], [-1.603, 2.747, -10.797], [-3.194, 5.608, -10.819], [-3.216, -0.092, -10.724], [-7.938, 2.689, -10.694], [-6.452, 0.051, -10.654], [-4.729, -2.704, -10.645], [-6.369, -3.686, -10.253], [-3.138, 1.777, -10.172], [-1.627, 4.497, -10.051], [-4.76, 4.563, -10.003], [-4.878, -0.86, -9.984], [-6.291, 1.904, -9.955], [-1.608, -0.854, -9.954], [-3.186, 1.825, -8.147], [-6.371, -3.685, -8.173], [-1.612, 4.598, -8.097], [-4.764, 4.595, -8.079], [-4.802, -0.906, -8.05], [-6.351, 1.858, -8.039], [-1.592, -0.918, -8.036], [-1.584, 2.734, -7.507], [-4.802, -2.771, -7.493], [-6.366, -5.486, -7.463], [-3.2, 0.013, -7.449], [-6.4, 0.002, -7.443], [-3.182, 5.521, -7.436], [-4.737, 2.752, -7.438], [-4.782, -2.764, -5.52], [-6.385, 0.001, -5.493], [-3.19, 0.003, -5.495], [-4.77, 2.761, -5.491], [0.005, 0.006, -5.502], [-1.591, 2.756, -5.527], [-3.188, 5.522, -5.49], [-6.375, -3.677, -4.877], [-1.596, 4.592, -4.873], [-4.784, -0.924, -4.879], [-6.375, 1.844, -4.873], [-1.59, -0.916, -4.874], [-3.177, 1.842, -4.869], [-4.786, 4.605, -4.872], [-6.377, -3.682, -2.917], [-1.594, 4.602, -2.917], [-4.783, -0.92, -2.917], [-6.377, 1.841, -2.917], [-1.594, -0.92, -2.917], [-3.188, 1.841, -2.917], [-4.783, 4.602, -2.917], [-4.783, -2.761, -2.277], [-6.377, 0.0, -2.277], [-3.188, 0.0, -2.277], [-4.783, 2.761, -2.277], [0.0, 0.0, -2.277], [-1.594, 2.761, -2.277], [-3.188, 5.522, -2.277], [-4.783, -2.761, -0.32], [-6.377, 0.0, -0.32], [-3.188, 0.0, -0.32], [-4.783, 2.761, -0.32], [0.0, 0.0, -0.32], [-1.594, 2.761, -0.32], [-3.188, 5.522, -0.32], [-6.377, -3.682, 0.32], [-1.594, 4.602, 0.32], [-4.783, -0.92, 0.32], [-6.377, 1.841, 0.32], [-1.594, -0.92, 0.32], [-3.188, 1.841, 0.32], [-4.783, 4.602, 0.32], [-6.377, -3.682, 2.277], [-1.594, 4.602, 2.277], [-4.783, -0.92, 2.277], [-6.377, 1.841, 2.277], [-1.594, -0.92, 2.277], [-3.188, 1.841, 2.277], [-4.783, 4.602, 2.277], [-4.783, -2.761, 2.917], [-6.377, 0.0, 2.917], [-3.188, 0.0, 2.917], [-4.783, 2.761, 2.917], [0.0, 0.0, 2.917], [-1.594, 2.761, 2.917], [-3.188, 5.522, 2.917], [-4.763, -2.796, 4.9], [-6.356, 0.019, 4.888], [-3.187, -0.017, 4.863], [-4.771, 2.763, 4.869], [-0.043, 0.038, 4.842], [-1.618, 2.766, 4.893], [-3.17, 5.517, 4.891], [-6.398, -3.643, 5.502], [-1.562, 4.611, 5.518], [-4.762, -0.942, 5.505], [-6.4, 1.891, 5.502], [-1.606, -0.926, 5.483], [-3.212, 1.806, 5.513], [-4.73, 4.571, 5.593], [-5.291, 1.872, 7.859], [-1.443, -0.9, 7.473], [-1.501, 4.549, 7.474], [-4.611, -1.1, 7.426], [0.302, -0.067, 7.619], [-3.316, 1.681, 7.483], [-4.6, 4.557, 7.562], [-2.997, 5.579, 8.105], [-4.673, -2.862, 8.025], [-3.112, -0.148, 8.206], [-6.197, -0.307, 8.257], [-6.505, 2.784, 9.203], [-6.436, -3.662, 7.536], [-1.81, 2.739, 8.092], [-2.974, 5.551, 10.095], [-6.194, -0.523, 10.198], [-4.645, -2.857, 10.022], [-4.644, 3.995, 9.842], [-1.934, 2.568, 10.017], [-3.226, -0.507, 10.232], [-6.391, -4.076, 10.043], [-6.446, 1.545, 10.981], [-4.783, -1.346, 10.843], [-1.861, -1.371, 11.022], [-0.579, -0.24, 11.379], [-2.965, 1.327, 11.451], [-4.652, 2.651, 11.537], [-1.594, 4.278, 11.226], [-2.558, -1.99, 13.336], [-0.371, -0.069, 13.568], [-4.687, 3.362, 13.527], [-5.416, -1.945, 13.646], [-1.693, 2.511, 13.725], [-6.118, 0.879, 13.898], [-3.401, 0.465, 14.974], [-1.983, 5.083, 14.952], [-5.703, -0.842, 16.496], [-3.534, 3.07, 16.577], [-6.295, 2.135, 16.565], [-3.539, -2.778, 16.591], [-0.655, 2.1, 16.594], [-1.226, -0.768, 16.587], [-3.54, 0.418, 18.089], [-1.838, 5.122, 18.124], [-4.772, 3.512, 19.578], [-1.886, 2.493, 19.462], [-0.196, 0.152, 19.708], [-5.467, -2.241, 19.721], [-2.534, -1.941, 19.612], [-6.0, 0.839, 19.648]]}}], "notes_on_the_results": {"notes": ["in cell 1 one or more of the contact's atoms have at least four N neighbours, as in their nitride, which the mixed layer's thickness can miss; the barrier is that of this reacted interface", "in cell 1 the two interfaces together hold much more N than the semiconductor's formula gives, as the search could add and remove atoms; a real contact with less N to draw on could have another barrier", "in its cell the two crystals have mixed, so the interface isn't abrupt: the barrier there is that of the mixed layer found, and not of the contact's own crystal and face, and the interface energy includes the heat of that reaction, as far as this thin cell and short search let it go", "the search could add or remove atoms at the chemical potentials given, as if from a reservoir, and the interface energy includes what that gained; had the two crystals been their only source, with pure elements left over, the same cells would give 0.30 J/m², or less if those elements reacted in turn", "the bulk lattices, and any relaxation that isn't's, with its printed forces, are from older builds, which hold a lanthanide's 4f shell in the core by other PAW files: pslibrary's, with an added f projector"]}, "run_times": ["structure search with the learned potential PET-MAD (160 atoms): 771 s on 16 vCPUs (AMD EPYC).", "r²SCAN relaxation in our DFT code (160 atoms): 1,826 s on 16 vCPUs (AMD EPYC).", "r²SCAN single point of a contact's cell in our DFT code (160 atoms): 223 s on 32 vCPUs (Intel Xeon).", "r²SCAN single point of the bulk semiconductor in our DFT code (4 atoms): 3 s on 16 vCPUs (AMD EPYC).", "r²SCAN single points of the bulk references in our DFT code, 3 runs (2 to 16 atoms): 4 to 29 s each on 8 vCPUs (AMD EPYC, Intel Xeon).", "r²SCAN single points of the bulk references in our DFT code, 3 runs (2 to 4 atoms): 4 to 7 s each on 16 vCPUs (AMD EPYC)."]}